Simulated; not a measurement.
{"formula": "Cs2NaErCl6", "space_group": "Fm-3m", "property": "point defect", "of": {"defect": "interstitial Cl"}, "method": {"name": "r²SCAN+rVV10 supercell at one k-point, searched from several starting structures in PBEsol, corrected for its size, and set against HSE06's band edges", "program": "VASP 6.6.1, with our DFT code for the band edges and the permittivity, and pydefect 0.10.1 for the correction"}, "notes": ["Charges from +1 to −1 were calculated, in a supercell of 50 atoms whose images lie 10.6 Å apart. There, at one mean-value k-point, away from Γ, VASP relaxed nine defect structures with PBEsol, and then, with r²SCAN+rVV10, the best at each charge that the defect held. A relaxation stops, often at its first step in the second functional, once it is predicted to gain under 4 meV more in the first or 8 meV in the second, and that gain is counted. One that runs out of steps may have up to 50 meV left. The size correction (after Kumagai and Oba) uses a static permittivity of 7.1.", "The remaining notes are on the crystal's structure and ground state.", "Er is calculated as trivalent, with its 4f electrons held in the core, so their moment and levels are left out. Its PAW file is pslibrary's, regenerated with an added f projector that was set by agreement with VASP.", "The gap in r²SCAN+rVV10 is usually too narrow, but the 4f levels that are left out, above all Pr's and Tb's, can really lie inside a wide gap, and make the real one narrower still."], "caution": "Some of these results are doubtful; see the notes after them.", "values": {"host_band_gap_eV": 6.71, "stable_charges": [1, 0, -1], "transition_levels": [{"charges": "+1/0", "above_valence_band_eV": 1.45, "below_conduction_band_eV": 5.26}, {"charges": "0/-1", "above_valence_band_eV": 2.06, "below_conduction_band_eV": 4.65}], "formation_energy_with_fermi_level_at_valence_band_top_eV": {"+1": 0.73, "0": 2.18, "-1": 4.25}, "formation_energy_with_fermi_level_in_mid_gap_eV": 0.89, "growth_for_these_energies": {"favours_the_defect": "most", "chemical_potentials_from_elements_at_0_K_eV": {"Cl": -1.2}, "in_equilibrium_with": ["Cl₂ gas at 1000 K and 1 bar"]}, "opposite_growth": {"chemical_potentials_from_elements_at_0_K_eV": {"Cl": -3.94}, "in_equilibrium_with": ["elemental Er", "solid NaCl from the Materials Project", "solid CsCl from the Materials Project"], "adds_to_formation_energy_eV": 2.74}, "unpaired_electrons": {"+1": 0, "0": 1, "-1": 0}, "capture_of_a_carrier": {"charge_before": 0, "captures": "electron", "zero_phonon_line_eV": 4.65, "relaxation_energy_eV": 1.13, "mean_phonon_energy_meV": 27, "huang_rhys_factor": 42.0, "classical_barrier_to_nonradiative_capture_eV": 2.74, "emission_peak_if_radiative_eV": 3.52, "emission_width_at_300_K_eV": 0.59}}, "structure": {"cell": {"a": 10.59}, "sites": [["Cs", "8c", 0.25, 0.25, 0.25], ["Na", "4a", 0, 0, 0], ["Er", "4b", 0.5, 0.5, 0.5], ["Cl", "24e", 0.2555, 0, 0]], "relaxed_in": "r²SCAN+rVV10", "starting_structure": "a calculated one from the Materials Project"}, "ground_state": {"method": "r²SCAN+rVV10", "program": "our DFT code", "energy_above_hull_meV_per_atom": 0, "magnetic_order_without_4f_moments": "none"}, "notes_on_the_results": {"notes": ["Aligned by the mean electrostatic potential, HSE06's valence-band top lies 0.56 eV below r²SCAN+rVV10's, and its conduction-band bottom 0.31 eV above r²SCAN+rVV10's, whose gap is 5.85 eV with the supercell's settings. The 4f electrons of Er are held in the core, so any band edge, level or trapping that they would bring is left out. Unless it is said below, a deep level stays put while those edges move, so its depth changes by that edge's shift.", "At a charge of −1, it has 1 Er at 2.66 Å, 2 Cl at 3.09 to 3.12 Å and 2 Cs at 3.19 Å, and 2 Cl atoms have moved 0.9 to 1.1 Å away from it. At a charge of 0, with one unpaired electron and 93% of the atoms' spin on three Cl, it has 1 Er at 2.63 Å, 2 Cl at 2.72 to 2.83 Å and 2 Cs at 3.29 Å, and 2 Cl atoms have moved 0.7 to 0.9 Å away from it. At a charge of +1, it has 2 Cl at 2.18 to 2.41 Å and 1 Na at 2.56 Å.", "From its element at 0 K, whatever else that would form, it costs 1.20 eV less.", "At a charge of 0 the defect can capture an electron from the conduction-band bottom, which frees 4.65 eV. The atoms then move, by 4.6 amu^½ Å in mass-weighted distance, and give 1.13 eV to phonons, so the emission peaks at 3.52 eV. Of that relaxation, 0.37 eV is the correction for the cell's size, mostly for the ions' polarisation beyond it. The motion and its forces are only those within the cell. By the forces that set off that motion, the phonons' mean energy is 27 meV, and so the Huang–Rhys factor is 42. That makes the band 0.41 eV wide at half its height in the cold, and 0.59 eV at 300 K. The two states' parabolas cross 2.7 eV up, which is the classical barrier to capture without light. Any error in HSE06's gap passes into these energies. Stiff modes rule the phonons' mean energy, so the Huang–Rhys factor is a lower bound. The electron is taken from its band's edge, though by this method it first traps itself in this crystal, by 0.45 eV, which would lower the zero-phonon line by as much. In our tests in GaN, this method's emission peaks were 0.15 to 0.9 eV too low.", "Cl₂ is taken as no richer than at 1000 K and 1 bar, and all else is at 0 K. With the Fermi level less than 2.47 eV below the conduction-band bottom its energy is below zero, so it would form until it had pushed the Fermi level back.", "Each charge's spin was chosen at a k-point that splits degenerate levels, and in PBEsol unless another came close there, so a higher one may be the true one. Only its likeliest places were calculated, so a lower one may have been missed. Only the nearest neighbours are listed, so longer bonds may be left out. HSE06 often makes so wide a gap too narrow, by a few tenths of an eV or, in the widest, by over 2 eV, so levels may lie further from one edge or both than is given, and one just inside the true gap may be missed. The edges' error also passes into the formation energies of charged states, and of those with a shallow or localised carrier."], "on_the_method": {"known_error": "This sort of defect wasn't checked systematically, but donors' levels deeper than 0.1 eV were 0.4 eV from measured ones on average, and anion vacancies' 0.6 eV; formation energies were 0.5 eV off for Schottky and Frenkel pairs, nearly all in halides, and a like calculation of neutral oxygen vacancies was 0.8 eV off."}}, "run_times": {"this_property": ["Our DFT code, r²SCAN single point, 2 runs (10 atoms): 7 s (3×3×3 k-mesh) and 7 s (5×5×5 k-mesh) on 4 vCPUs (AMD EPYC).", "Our DFT code, r²SCAN single point with band energies, 3 runs (10 atoms): from 7 s (3×3×3 k-mesh, bands at 2 k-points) to 10 s (3×3×3 k-mesh, bands at 20 k-points) on 4 vCPUs (AMD EPYC), summing to 26 s.", "Our DFT code, HSE06 single point (10 atoms, 16 k-points): 16 s on 16 vCPUs (AMD EPYC).", "Our DFT code, r²SCAN DFPT Γ-point phonons, permittivity and Born charges with their ground state (10 atoms, 3×3×3 k-mesh, 4×4×4 k-mesh for the field's response in a reduced basis, 10×10×10 k-mesh for the sum of the electric susceptibility): 4.0 min on 4 vCPUs (AMD EPYC).", "pydefect, finite-size charge corrections, 11 runs: 2 to 4 s each on 4 vCPUs, summing to 28 s.", "Its runs, timed or not, include those on the perfect crystal, and any on an element, but not those behind its hull of competing phases."]}}